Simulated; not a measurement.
{"formula": "Sc3RuPt2Ga3", "space_group": "P-62m", "property": "plasma frequency and Fermi velocity", "method": {"name": "r²SCAN", "program": "The DFT code and BoltzTraP2 26.3.1", "known_error": "In our tests on 28 metals, its plasma frequencies missed the measured ones by 13% in the median and were mostly too high, most of all in the magnets Fe and FeSn, at 1.7 and 2.6 times the measured."}, "notes": ["BoltzTraP2 interpolated the bands from 315 irreducible k-points. The sums over the Fermi surface are at 300 K, without spin–orbit coupling. The plasma frequency is Drude's, unscreened. All electrons are taken to have one mean free path λ, which isn't calculated. Correlations that make electrons heavier are left out."], "values": {"plasma_frequency_eV": 3.13, "rms_fermi_velocity_1e5_m_per_s": 3.4, "resistivity_times_mean_free_path_1e-16_ohm_m2": 19.8, "lowest_plasma_frequency_eV": 2.46, "highest_plasma_frequency_eV": 3.41, "resistivity_times_mean_free_path_along_best_axis_1e-16_ohm_m2": 17.5, "resistivity_times_mean_free_path_along_worst_axis_1e-16_ohm_m2": 26.9}, "structure": {"cell": {"a": 7.319, "c": 3.274}, "sites": [["Sc", "3f", 0.388, 0, 0], ["Ru", "1a", 0, 0, 0], ["Pt", "2d", "1/3", "2/3", 0.5], ["Ga", "3g", 0.7254, 0, 0.5]], "relaxed_in": "r²SCAN", "starting_structure": "a calculated one from the Open Quantum Materials Database"}, "ground_state": {"method": "r²SCAN", "program": "dft", "energy_above_hull_meV_per_atom": 0, "magnetic_order": "none"}, "notes_on_the_results": {"notes": ["The plasma frequency is 3.41 eV in the ab plane and 2.46 along c, with a root mean square of 3.13. On their own k-mesh, these sums have 0.55 states per eV and atom at the Fermi level.", "The resistivity times λ is 17.5 × 10⁻¹⁶ Ω m² in the ab plane and 26.9 along c, with a harmonic mean of 19.8."]}, "run_times": {"this_property": ["r²SCAN single point with band energies, 2 runs (9 atoms, 324 k-points): 20 s (bands at 64 k-points) and 32 s (bands at 132 k-points) on 4 vCPUs (AMD EPYC).", "r²SCAN single point with band energies, 3 runs (9 atoms, 324 k-points): from 16 s (bands at 315 k-points) to 18 s (bands at 320 k-points) on 16 vCPUs (AMD EPYC), summing to 52 s.", "BoltzTraP2, band interpolation and Boltzmann transport, 3 runs (9 atoms, 6 bands): from 5 s (64 irreducible k-points) to 10 s (315 irreducible k-points) on 4 vCPUs (Intel Xeon), summing to 20 s.", "Together these used 19 vCPU-minutes."]}}